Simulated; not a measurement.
{"formula": "K2ReN3", "space_group": "Cmcm", "property": "band gap", "method": {"name": "HSE06, without phonons or spin–orbit coupling, but for the values that name the coupling", "program": "dft", "known_error": "In our tests on 150 semiconductors to which it gave 1 to 4 eV, HSE06 missed the measured gap by 0.3 eV on average, and was up to about 1 eV too narrow in ionic ones."}, "notes": ["HSE06's band edges were sought on its k-mesh, at points where the ground state's bands lie at or near their edges, and where its own levels pointed to a narrower gap. So a place that symmetry doesn't fix is usually taken from those bands, and is only rough.", "The change that spin–orbit coupling makes to the gap is from HSE06 made self-consistent with it.", "Coordinates of k are in the reciprocal axes of the conventional cell."], "caution": "The crystal's structure or ground state is in some doubt; see the notes after the results.", "values": {"band_gap_eV": 1.42, "gap_type": "indirect", "valence_top_at": "near k = (0, 0.53, 0)", "conduction_bottom_at": "zone-boundary point k = (1, 0, 0)", "least_direct_gap_eV": 1.52, "least_direct_gap_at": "zone-boundary point k = (1, 0, 0)", "band_gap_with_spin_orbit_eV": 1.39, "least_direct_gap_with_spin_orbit_eV": 1.49}, "structure": {"cell": {"a": 11.856, "b": 6.852, "c": 6.022}, "sites": [["K", "8g", 0.1533, 0.2965, 0.25], ["Re", "4c", 0, 0.8384, 0.25], ["N", "4a", 0, 0, 0], ["N", "8g", 0.1212, 0.6917, 0.25]], "relaxed_in": "r²SCAN", "starting_structure": "a calculated one from the Alexandria database"}, "ground_state": {"method": "r²SCAN", "program": "dft", "energy_above_hull_meV_per_atom": 48, "band_gap_eV": 0.79, "band_gap_with_spin_orbit_eV": 0.77, "magnetic_order": "none"}, "notes_on_the_results": {"notes": ["The remaining notes are on the crystal's structure and ground state.", "The crystal's relaxation began in space group Cmc2_1 with 12 atoms in the primitive cell, and ended within 0.03 Å of the higher symmetry of space group Cmcm.", "The crystal lies 48 meV per atom above another structure of this formula, one built by analogy with a form of Ba₂ReN₃, in space group Cmce."]}, "run_times": {"this_property": ["HSE06 single point with band energies, 2 runs (12 atoms, bands at 2 k-points): 14 s (3×3×3 k-mesh) and 18 s (64 k-points) on 16 vCPUs (AMD EPYC).", "HSE06+SOC single point with band energies (12 atoms, 3×3×3 k-mesh, bands at 2 k-points): 74 s on 16 vCPUs (AMD EPYC).", "Together these used 28 vCPU-minutes."]}}